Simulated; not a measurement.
{"formula": "CaY2Rh2", "space_group": "P4/mbm", "property": "relaxed structure and formation energy", "method": {"name": "r²SCAN", "program": "dft", "known_error": "On alloys and other crystals with few anions or none in our tests, it missed measured formation enthalpies by 0.05 eV per atom and volumes by 1.5% on average. Its competing phases and elements may have used any of our builds. Put on one zero, their energies agreed within 0.13 meV per atom in nine of ten, but about one magnetic run in fifty ended in another state."}, "notes": ["A learned potential took the relaxation's first steps, and DFT finished it. No distortion of lower symmetry was looked for, except any that an order of spins or orbitals brings, so the crystal may be unstable against one.", "The hull is built from a list of measured and predicted phases of these elements, in the same method. Most of those were relaxed by a learned potential and then loosely by DFT, which in a few left the potential's cell as it was.", "In our tests the cohesive energies of 22 transition metals missed by 0.4 eV per atom on average, and a compound carries its elements' errors in proportion.", "The states at the Fermi level are averaged over about 0.1 eV.", "The formation energy is relative to fcc Ca, hcp Y (ferromagnetic in r²SCAN, unlike the real metal; the moments lower that metal by about 40 meV per Y atom) and fcc Rh.", "Our list of phases has no other structure of this formula, so none was compared."], "structure": {"cell": {"a": 7.948, "c": 3.617}, "sites": [["Ca", "2a", 0, 0, 0], ["Y", "4h", 0.1501, 0.6501, 0.5], ["Rh", "4g", 0.3556, 0.8556, 0]], "relaxed_in": "r²SCAN", "before_relaxation": {"source": "a calculated one from the Alexandria database", "space_group": "P4/mbm", "cell": {"a": 7.963, "c": 3.657}, "sites": [["Ca", "2a", 0, 0, 0], ["Y", "4h", 0.1511, 0.6511, 0.5], ["Rh", "4g", 0.3571, 0.8571, 0]]}}, "values": {"formation_energy_eV_per_atom": -0.625, "energy_above_hull_meV_per_atom": 74, "cohesive_energy_eV_per_atom": 4.87, "band_gap_eV": 0.0, "states_at_fermi_level_per_eV_per_atom": 0.57, "unenhanced_sommerfeld_coefficient_mJ_per_K2_per_mol_of_atoms": 1.35, "density_g_per_cm3": 6.16, "volume_Å3_per_atom": 22.85, "magnetic_order": "none", "dimensions_of_bonding": 3, "is_polar": false, "nearest_neighbours_Å": {"Y–Rh": 2.93, "Ca–Rh": 3.05}, "neighbours": {"Ca": "4 Rh at 3.05 Å, 8 Y at 3.53 Å and 2 Ca at 3.62 Å", "Y": "6 Rh (2 at 2.93 and 4 at 2.96 Å), 3 Y (1 at 3.37 and 2 at 3.62 Å) and 4 Ca at 3.53 Å", "Rh": "6 Y (2 at 2.93 and 4 at 2.96 Å), 2 Ca at 3.05 Å and 1 Rh at 3.25 Å"}, "lowest_mixture_of_other_formulas": [{"formula": "YRh", "space_group": "Pm-3m", "share_of_atoms": 0.8, "formation_energy_eV_per_atom": -0.874, "structure_is_from": "the Materials Project"}, {"formula": "Ca", "share_of_atoms": 0.2}], "energy_above_that_mixture_meV_per_atom": 74}, "notes_on_the_results": {"notes": ["No lower state came from starting with parallel or opposed spins."]}, "run_times": {"relaxation_and_ground_state": ["The learned potential PET-MAD, first guess at the structure, which DFT may not use (10 atoms): 17 s on 4 vCPUs (AMD EPYC).", "r²SCAN single point, 9 runs (10 atoms): from 7 s (160 k-points, light settings) to 35 s (160 k-points, spin-polarised, light settings) on 4 vCPUs (AMD EPYC), summing to 2.5 min.", "r²SCAN single point, 3 runs (20 atoms, 96 k-points, spin-polarised, light settings): 11 to 17 s each on 16 vCPUs (AMD EPYC), summing to 44 s.", "r²SCAN relaxation (10 atoms, 192 k-points, 4 steps): 9 s on 16 vCPUs (AMD EPYC).", "r²SCAN single point with band energies (10 atoms, 192 k-points, bands at 118 k-points): 12 s on 16 vCPUs (AMD EPYC).", "Together these used 29 vCPU-minutes."]}}